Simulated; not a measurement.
{"formula": "CsPbI2Br", "space_group": "Pnma", "property": "relaxed structure and ground state", "method": {"name": "r²SCAN", "program": "ABINIT 10.8.3", "in_general": "The crystal is relaxed with density functional theory in ABINIT, a plane-wave PAW code, using r²SCAN, a meta-GGA functional, with spin. DFT starts from a learned potential's guess (PET-MAD or PET-OMat) where that lies near the starting structure, and from the starting structure too where the guess goes far. A few collinear magnetic orders are tried wherever a moment survives, and the relaxation keeps the starting symmetry unless such an order lowers it. All this is at 0 K, for perfectly ordered crystals, without zero-point energy, spin–orbit coupling, a Hubbard U or long-range dispersion forces. ABINIT's PAW files are the JTH set, which was made with PBE.", "caveats": ["Spin–orbit coupling, which is left out, may narrow this gap. In our tests on 186 insulators with lead, pooled over methods from PBE and r²SCAN to hybrids and G₀W₀, it took 0.3 eV off the gap in the median, and up to 1.4.", "The real perovskite has I and Br mixed. This is an ordered model of it."]}, "structure": {"cell": {"a": 9.034, "b": 11.725, "c": 8.711}, "sites": [["Cs", "4c", 0.0742, 0.25, 0.507], ["Pb", "4a", 0, 0, 0], ["I", "8d", 0.2062, 0.5458, 0.703], ["Br", "4c", 0.4793, 0.25, 0.5819]], "relaxed_in": "r²SCAN", "starting_structure": "a guess, made by putting Br on a third of the I sites of the black orthorhombic CsPbI3 from the Crystallography Open Database", "before_relaxation": {"space_group": "Pnma", "cell": {"a": 8.708, "b": 12.264, "c": 8.427}, "sites": [["Cs", "4c", 0.0616, 0.25, 0.4799], ["Pb", "4a", 0, 0, 0], ["I", "8d", 0.1987, 0.5327, 0.6955], ["Br", "4c", 0.497, 0.25, 0.5646]]}}, "values": {"volume_Å3_per_atom": 46.13, "density_g_per_cm3": 4.85, "formation_energy_eV_per_atom": -1.298, "band_gap_eV": 2.18, "least_direct_gap_eV": 2.18, "magnetic_order": "none"}, "notes_on_the_results": {"notes": ["Relaxed CsPbI₂Br: space group Pnma, 20 atoms in the primitive cell, 46.13 Å³ per atom, 4.85 g/cm³", "Neighbours: Cs has 2 Br at 3.68 and 3.72 Å and 6 I (2 at 3.94, 2 at 4.05 and 2 at 4.08 Å). Pb has 2 Br at 3.02 Å and 4 I at 3.23 Å [PbBr₂I₄ octahedron]. I has 2 Pb at 3.23 Å (152° apart) and 3 Cs (1 at 3.94, 1 at 4.05 and 1 at 4.08 Å). Br has 2 Pb at 3.02 Å (152° apart) and 2 Cs at 3.68 and 3.72 Å.", "DFT ends in this structure both from the starting structure and from a learned potential's guess.", "Formation energy: −1.298 eV per atom, from bcc Cs (space group Im-3m), fcc Pb (space group Fm-3m), solid I₂ (space group Cmce) and solid Br₂ (space group Cmce).", "Magnetism: no moments survive from a start with parallel spins.", "Band gap (r²SCAN): 2.18 eV, direct, at Γ. Spin–orbit coupling, which is left out, may narrow this gap. In our tests on 186 insulators with lead, pooled over methods from PBE and r²SCAN to hybrids and G₀W₀, it took 0.3 eV off the gap in the median, and up to 1.4."]}, "run_times": {"this_calculation": ["The learned potential PET-MAD, first guess at the structure, which DFT may not use (20 atoms): 11 s on 4 vCPUs (AMD EPYC).", "ABINIT, r²SCAN single point, 2 runs (20 atoms, 8 k-points, spin-polarised, light settings): 11 to 15 min each on 16 vCPUs.", "The learned potential PET-OMat, finite-difference Hessian to precondition DFT's relaxation, 3 runs (20 atoms): 9 to 11 s each on 4 vCPUs (AMD EPYC), summing to 29 s.", "ABINIT, r²SCAN relaxation, 3 runs (20 atoms): from 32 min (8 k-points, 3 steps) to 35 min (24 k-points, 3 steps) on 16 vCPUs (AMD EPYC), summing to 1.7 h.", "ABINIT, r²SCAN single point with band energies (20 atoms, 18 k-points, bands at 51 k-points): 18 min on 16 vCPUs (AMD EPYC).", "Together these used 39 vCPU-hours."]}}